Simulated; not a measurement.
{"material": "P6/mmm MgB₂(10-11) on P-6m2 MoP(10-11)", "family": "joints between two conductors", "design": {"substrate": "MoP", "film": "MgB2", "fit": 1}, "method": "One abrupt interface between two stoichiometric slabs in vacuum, at 0 K, with the film strained to the substrate. Indices are on the axes of each space group's standard setting. Each crystal was relaxed beforehand in r²SCAN+rVV10 in VASP. The learned potential PET-MAD ranked its faces and endings, and with D3 chose the arrangement, and but for magnetic metals and some other magnets set the film's thinning and inner displacements and each slab's far face, which DFT holds as they are. r²SCAN+rVV10 in our DFT code (PAW, 480 eV, dipole correction) relaxed up to 6 Å on each side of the interface, and the same atoms of each slab alone, for up to three pairs of endings. The values are those of the pair with the highest work of separation less the cost of its two cuts, which is the potential's less what the bare slabs gain in DFT.", "check_against_measurements": {"summary": "The works were compared with published values for 30 pairs. The 6 pairs of solid elements, whose values rest on estimated surface energies, were 0.27 J/m² off (root mean square), but the 24 of a metal on a carbide, nitride or boride, mostly measured as liquid drops and then raised by 28% (the median by which the solid metals' calculated surface energies exceed their liquids' measured surface tensions), were 1.3 J/m² too high on average, and their differences hardly beat predicting none (1.15 against 1.26 J/m²). The work functions of 41 faces, nearly all of elements, were 0.31 eV off, and 0.11 eV too low on average. Works between other compounds, and the distance, are unchecked. About a fifth of the library was added after this comparison: most of its magnets, ordered alloys and semimetals, every crystal of over 24 atoms, and those with Pr, Nd or a noble gas.", "properties": {"work of separation": {"bar": "missed, with an error in a change of 1.18 J/m², against a bar of 0.45 and 1.44 for predicting no change", "least_change_taken_as_resolved": "1.45 J/m²"}, "contact potential": {"bar": "missed, with an error in a change of 0.41 eV, against a bar of 0.30 and 0.82 for predicting no change", "least_change_taken_as_resolved": "0.45 eV"}}}, "warnings": ["Nothing tests how far the two crystals would react in time, or whether this interface could be grown. Other faces, endings or oxygen contents can give very different values."], "substrate": {"formula": "MoP", "space_group": "P-6m2", "lattice_lengths_A": [3.229, 3.229, 3.18], "face": "(10-11)", "cells_in_the_ending": 1, "outer_planes_before_relaxing": "Mo, P at 0.4 Å, Mo at 2.1 Å, P at 2.5 Å", "on_the_relaxed_bare_face": "each element's outermost atom lies at a depth of 0.0 Å for P and 0.0 Å for Mo", "bare_work_function_eV": 4.4}, "film": {"formula": "MgB2", "space_group": "P6/mmm", "lattice_lengths_A": [3.068, 3.068, 3.491], "face": "(10-11)", "cells_in_the_ending": 1, "outer_planes_before_relaxing": "B, Mg at 0.4 Å, B at 0.7 Å, B at 2.1 Å", "on_the_relaxed_bare_face": "each element's outermost atom lies at a depth of 0.0 Å for B and 0.2 Å for Mg", "note": "The lattice lengths are the unstrained crystal's, and the bare levels the strained film's.", "bare_work_function_eV": 3.61}, "fit": "4 cells of MgB₂(10-11) on 4 of MoP(10-11), with [1-10-1] along [1-10-1], in 54.7 Å² and 120 atoms; the film is strained by +4.4% and −2.6% in the plane and +0.3% along its normal", "values": {"work_of_separation_J_per_m2": 2.91, "shortest_distance_across_A": 2.14, "contact_potential_eV": -0.78}, "standard_errors": {}, "definitions": {"work_of_separation_J_per_m2": "The energy to part the interface into two relaxed slabs, with the film still strained.", "shortest_distance_across_A": "The shortest distance between an atom of the substrate and one of the film.", "contact_potential_eV": "The film's work function less the substrate's, on the bare faces that join."}, "search": ["the learned potential PET-MAD, with D3's dispersion, relaxed 32 placings, and has a work of separation of 3.23 J/m² for this one", "MoP ends, before relaxing and in one cell of its face, in Mo, P at 0.4 Å, Mo at 2.1 Å, P at 2.5 Å", "MgB₂ ends, before relaxing and in one cell of its face, in B, Mg at 0.4 Å, B at 0.7 Å, B at 2.1 Å"], "other_endings": [], "bonding": "shortest distance across 2.14 Å (B–P, the film's atom first); contacts within 1.17 times their covalent radii and 0.7 Å of both atoms' shortest: B–P 3.7 per nm² at 2.14–2.20 Å, B–Mo 12.8 per nm² at 2.17–2.78 Å, Mg–P 3.7 per nm² at 2.55–2.83 Å, Mg–Mo 9.1 per nm² at 2.66–3.05 Å", "structure": {"cell_A": [[4.844, 4.235, 0.0], [-3.229, 8.469, 0.0], [0.0, 0.0, 38.4]], "symbols": "P Mo P Mo P Mo P Mo P Mo P Mo P Mo P Mo P Mo P Mo P Mo P Mo P Mo P Mo P Mo P Mo P Mo P Mo P Mo P Mo P Mo P Mo P Mo P Mo B Mg B B Mg B B Mg B B Mg B B Mg B B Mg B B Mg B B Mg B B Mg B B Mg B B Mg B B Mg B B Mg B B Mg B B Mg B B Mg B B Mg B B Mg B B Mg B B Mg B B Mg B B Mg B B Mg B B Mg B", "substrate_atoms": 48, "positions_from_the_learned_potential_A": [[1.61, 5.41, 7.39], [1.61, 7.85, 7.9], [-0.0, 7.21, 9.53], [1.61, 5.37, 9.89], [-0.0, 4.77, 11.62], [-0.0, 7.19, 11.98], [1.62, 6.59, 13.74], [-0.0, 4.79, 14.07], [0.01, 8.38, 15.71], [1.64, 6.59, 16.17], [-0.01, 5.9, 18.16], [3.2, 8.39, 18.26], [-1.62, 5.41, 7.39], [-1.62, 7.85, 7.9], [1.61, 11.44, 9.53], [-1.62, 5.37, 9.89], [1.61, 9.01, 11.62], [1.61, 11.43, 11.98], [-1.61, 6.59, 13.72], [1.63, 9.02, 14.04], [1.61, 12.63, 15.81], [-1.6, 6.58, 16.15], [1.57, 10.13, 17.83], [-0.06, 8.35, 18.01], [-0.0, 9.64, 7.39], [3.23, 3.62, 7.9], [1.61, 2.97, 9.53], [-0.0, 9.61, 9.89], [-1.62, 9.01, 11.62], [1.61, 2.96, 11.98], [-0.0, 10.83, 13.71], [-1.63, 9.02, 14.05], [1.63, 4.19, 15.8], [-0.03, 10.82, 16.12], [1.6, 1.69, 18.05], [1.62, 12.52, 18.19], [-0.0, 1.17, 7.39], [-0.0, 3.62, 7.9], [3.23, 7.21, 9.53], [-0.0, 1.14, 9.89], [3.23, 4.77, 11.62], [3.23, 7.19, 11.98], [-0.01, 2.37, 13.74], [3.23, 4.78, 14.07], [3.23, 8.4, 15.82], [0.0, 2.37, 16.21], [3.29, 5.97, 18.1], [1.69, 4.13, 18.19], [-0.46, 9.0, 31.01], [1.05, 2.36, 30.88], [0.17, 10.54, 30.7], [1.17, 10.4, 29.11], [-0.94, 9.05, 28.64], [0.63, 2.4, 28.41], [1.64, 2.27, 26.97], [0.79, 10.44, 26.61], [-1.28, 9.09, 26.27], [-0.25, 8.96, 24.86], [1.34, 2.31, 24.53], [0.48, 10.48, 24.16], [0.33, 0.81, 22.79], [-0.57, 8.99, 22.44], [1.03, 2.38, 22.08], [2.05, 2.27, 20.59], [-0.07, 0.96, 20.55], [-1.05, 9.1, 19.85], [3.17, 3.71, 31.01], [1.45, 5.54, 30.88], [3.8, 5.25, 30.7], [-0.04, 0.87, 29.11], [2.69, 3.76, 28.64], [1.03, 5.58, 28.41], [2.04, 5.45, 26.97], [4.43, 5.15, 26.61], [2.36, 3.79, 26.27], [3.39, 3.67, 24.86], [1.73, 5.49, 24.53], [4.12, 5.19, 24.17], [0.73, 4.0, 22.81], [3.09, 3.7, 22.44], [1.4, 5.52, 22.07], [2.4, 5.37, 20.56], [0.35, 4.03, 20.5], [2.9, 3.75, 19.99], [3.57, 6.89, 31.01], [1.86, 8.71, 30.88], [-0.64, 4.19, 30.7], [0.37, 4.05, 29.11], [3.1, 6.93, 28.64], [1.44, 8.75, 28.41], [2.44, 8.62, 26.97], [-0.01, 4.09, 26.61], [2.76, 6.97, 26.27], [3.79, 6.84, 24.86], [2.13, 8.67, 24.52], [-0.33, 4.13, 24.17], [1.09, 7.17, 22.75], [3.47, 6.89, 22.48], [1.8, 8.7, 22.03], [2.84, 8.54, 20.59], [0.78, 7.18, 20.38], [3.08, 6.88, 19.97], [-0.87, 5.83, 31.01], [-2.58, 7.65, 30.88], [-0.24, 7.36, 30.7], [0.77, 7.22, 29.11], [-1.34, 5.87, 28.64], [1.84, 11.93, 28.41], [-2.0, 7.57, 26.97], [0.39, 7.27, 26.61], [-1.68, 5.91, 26.27], [-0.65, 5.78, 24.86], [-2.3, 7.6, 24.52], [0.07, 7.31, 24.16], [1.52, 10.36, 22.74], [-0.97, 5.81, 22.44], [-2.62, 7.64, 22.04], [-1.72, 7.5, 20.41], [1.15, 10.35, 20.32], [-1.35, 5.8, 19.94]], "relaxed_positions_A": [[1.61, 5.41, 7.39], [1.61, 7.85, 7.9], [-0.0, 7.21, 9.53], [1.61, 5.37, 9.89], [-0.0, 4.77, 11.62], [-0.0, 7.19, 11.98], [1.62, 6.61, 13.74], [0.0, 4.8, 14.08], [-0.01, 8.42, 15.75], [1.64, 6.63, 16.2], [0.03, 5.97, 18.05], [3.26, 8.46, 18.27], [-1.62, 5.41, 7.39], [-1.62, 7.85, 7.9], [1.61, 11.44, 9.53], [-1.62, 5.37, 9.89], [1.61, 9.01, 11.62], [1.61, 11.43, 11.98], [-1.62, 6.6, 13.72], [1.62, 9.03, 14.06], [1.59, 12.65, 15.8], [-1.61, 6.6, 16.17], [1.55, 10.15, 17.86], [-0.12, 8.37, 18.12], [-0.0, 9.64, 7.39], [3.23, 3.62, 7.9], [1.61, 2.97, 9.53], [-0.0, 9.61, 9.89], [-1.62, 9.01, 11.62], [1.61, 2.96, 11.98], [-0.01, 10.83, 13.72], [-1.64, 9.02, 14.06], [1.63, 4.23, 15.8], [-0.04, 10.84, 16.15], [1.56, 1.75, 18.04], [1.59, 12.56, 18.17], [-0.0, 1.17, 7.39], [-0.0, 3.62, 7.9], [3.23, 7.21, 9.53], [-0.0, 1.14, 9.89], [3.23, 4.77, 11.62], [3.23, 7.19, 11.98], [-0.01, 2.38, 13.74], [3.23, 4.79, 14.06], [3.23, 8.43, 15.81], [0.0, 2.4, 16.21], [3.31, 6.02, 18.09], [1.68, 4.18, 18.21], [-0.45, 9.11, 31.12], [1.06, 2.46, 30.98], [0.18, 10.64, 30.81], [1.19, 10.51, 29.21], [-0.92, 9.16, 28.75], [0.64, 2.51, 28.52], [1.65, 2.38, 27.08], [0.81, 10.55, 26.72], [-1.26, 9.19, 26.38], [-0.23, 9.06, 24.97], [1.34, 2.42, 24.61], [0.5, 10.59, 24.23], [0.31, 0.91, 22.82], [-0.56, 9.1, 22.52], [1.0, 2.48, 22.11], [2.03, 2.37, 20.65], [-0.06, 1.06, 20.54], [-1.01, 9.25, 19.89], [3.18, 3.82, 31.12], [1.47, 5.64, 30.98], [3.82, 5.35, 30.81], [-0.02, 0.98, 29.21], [2.71, 3.86, 28.75], [1.05, 5.68, 28.52], [2.06, 5.55, 27.08], [4.44, 5.26, 26.72], [2.37, 3.9, 26.38], [3.4, 3.77, 24.97], [1.74, 5.59, 24.61], [4.12, 5.28, 24.24], [0.7, 4.12, 22.85], [3.08, 3.81, 22.5], [1.39, 5.63, 22.11], [2.4, 5.47, 20.62], [0.35, 4.14, 20.54], [2.86, 3.85, 20.02], [3.59, 6.99, 31.12], [1.87, 8.82, 30.98], [-0.62, 4.29, 30.81], [0.38, 4.15, 29.21], [3.11, 7.04, 28.75], [1.45, 8.86, 28.52], [2.46, 8.73, 27.08], [0.0, 4.2, 26.72], [2.78, 7.07, 26.38], [3.8, 6.95, 24.97], [2.14, 8.77, 24.6], [-0.32, 4.24, 24.25], [1.1, 7.28, 22.81], [3.48, 6.99, 22.55], [1.79, 8.81, 22.07], [2.83, 8.64, 20.6], [0.8, 7.26, 20.44], [3.06, 6.98, 19.99], [-0.85, 5.93, 31.12], [-2.57, 7.76, 30.98], [-0.22, 7.47, 30.81], [0.79, 7.33, 29.21], [-1.33, 5.98, 28.75], [1.86, 12.04, 28.52], [-1.98, 7.67, 27.08], [0.41, 7.37, 26.72], [-1.66, 6.02, 26.38], [-0.64, 5.89, 24.97], [-2.29, 7.7, 24.6], [0.09, 7.42, 24.24], [1.53, 10.46, 22.77], [-0.96, 5.93, 22.51], [-2.62, 7.76, 22.08], [-1.69, 7.61, 20.35], [1.13, 10.48, 20.35], [-1.4, 5.9, 19.93]], "largest_force_eV_per_A": 0.034}, "run_times": ["structure search with the learned potential PET-MAD and D3 (120 atoms): 133 s on 16 vCPUs (AMD EPYC).", "r²SCAN+rVV10 relaxation of a slab in our DFT code, 3 runs (48 to 120 atoms): 73 to 200 s each on 16 vCPUs (Intel Xeon).", "r²SCAN+rVV10 single point of a slab in our DFT code, 3 runs (48 to 120 atoms): 44 to 215 s each on 16 vCPUs (Intel Xeon)."]}